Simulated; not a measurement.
{"formula": "PtSnS", "space_group": "Pca2_1", "property": "electronic permittivity and Born charges", "method": {"name": "HSE06 perturbation theory, with the ions held, on the structure from r²SCAN", "program": "dft", "known_error": "In our tests of HSE06 on 19 crystals without moments, the electronic permittivity was typically 2% from the measured one, and at worst 35% too low."}, "notes": ["Those differ slightly, which adds to the error of any difference between the runs, and can by itself fail a check.", "The indices and the reflectance, at normal incidence, hold well below the gap and above the vibrations, and the polarisability is by Clausius and Mossotti's relation. A single permittivity is a mean over directions, and the single index and the reflectance follow from the mean electronic permittivity. The principal indices are listed lowest first, and the birefringence is their spread.", "Tensors have x along a and y in the plane of a and b, and a Born tensor is that of the atom at its site's listed position, with a row for each direction of the field.", "The structure's stability wasn't tested in HSE06.", "The values leave out spin–orbit coupling."], "caution": "Some of these results are doubtful; see the notes after them.", "values": {"electronic_permittivity": 15.6, "refractive_index": 3.95, "principal_refractive_indices": [3.898, 3.948, 4.011], "birefringence": 0.113, "reflectance_below_the_gap": 0.355, "electronic_polarisability_Å3_per_formula_unit": 11.6, "electronic_permittivity_tensor": [[15.6, 0, 0], [0, 15.2, 0], [0, 0, 16.1]], "born_charges_e": [{"site": "Pt", "mean": -2.01, "tensor": [[-2.01, -0.11, 0.52], [-0.34, -2.13, 0.49], [0.48, 0.77, -1.88]]}, {"site": "Sn", "mean": 3.74, "tensor": [[3.77, 0.17, 0.24], [-0.19, 3.62, -0.23], [0.04, -0.02, 3.84]]}, {"site": "S", "mean": -1.74, "tensor": [[-1.76, -0.75, -0.07], [-0.31, -1.49, 0.15], [-0.36, 0.7, -1.96]]}]}, "structure": {"cell": {"a": 6.165, "b": 6.174, "c": 6.144}, "sites": [["Pt", "4a", 0.0072, 0.2359, 0], ["Sn", "4a", 0.1163, 0.6334, 0.1131], ["S", "4a", 0.1196, 0.1277, 0.3787]], "relaxed_in": "r²SCAN", "starting_structure": "a calculated one from the Open Quantum Materials Database"}, "ground_state": {"method": "r²SCAN", "program": "dft", "energy_above_hull_meV_per_atom": 0, "magnetic_order": "none"}, "notes_on_the_results": {"notes": ["The field's k-mesh was a little too coarse. So HSE06's response is corrected by two thirds of the change that r²SCAN shows from that mesh to a converged one, since HSE06's electronic permittivity changed by about that share in our tests. Uncorrected, the mean electronic permittivity is 15.39.", "Where the gap without exact exchange is narrow or closed, as it is here, HSE06's electronic permittivity can be far off.", "The remaining notes are on the crystal's structure and ground state.", "At its size, the gap in r²SCAN is typically 20 to 40% too narrow, by our tests, and can be under half the real one."]}, "run_times": {"this_property": ["HSE06 single point (12 atoms, 36 k-points): 24 s on 16 vCPUs (AMD EPYC).", "HSE06 DFPT permittivity and Born charges with their ground state (12 atoms, 36 k-points): 26 min on 16 vCPUs (AMD EPYC).", "HSE06 DFPT permittivity and Born charges with their ground state (12 atoms, 128 k-points): 38 min on 32 vCPUs (AMD EPYC).", "r²SCAN DFPT permittivity and Born charges with their ground state, 2 runs (12 atoms): 70 s (36 k-points) and 4.0 min (128 k-points) on 16 vCPUs (AMD EPYC).", "r²SCAN DFPT permittivity and Born charges with their ground state (12 atoms, 96 k-points, 8×8×8 k-mesh for the density and further k-points of its own for the field's response): 3.1 min on 16 vCPUs (AMD EPYC).", "Together these used 29 vCPU-hours."]}}